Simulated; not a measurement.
{"material": "amorphous In₃₅Sn₂₇Ge₂₃Zn₁₅ oxide", "family": "amorphous oxide semiconductors", "design": {"base": "In", "second": "Zn", "second_percent": 15, "third": "Sn", "third_percent": 27, "fourth": "Ge", "fourth_percent": 23}, "nominal_atomic_percent": {"Ge": 8.6, "In": 13.08, "O": 62.62, "Sn": 10.09, "Zn": 5.61}, "method": "One cell of this glass, which learned potentials quenched from the melt and DFT then relaxed. One cell's values scatter about the glass's. Springs kept the hot anions from pairing. So fast a quench leaves more disorder than a real glass has, and the composition may really crystallise or unmix. VASP then calculated the cells in r²SCAN+rVV10 at one k-point, without spin. A cell counts as relaxed if no force is over 0.15 eV/Å. A learned potential proposes how the ions follow a strain or a field, and directions in which it slides are pinned. That can leave one cell's modulus a fifth too high. The moduli are Voigt's averages, an upper bound. Neighbours are counted within 1.32 times the cation's usual distance to its three nearest anions, and their means are over the cations. The mean bond length averages each kind of bond's median. The formation energy is from the elements' crystals and molecules, whose runs had their own cutoff and k-meshes, with no correction. The electrons' responses are plain r²SCAN's. ε∞ is from our DFT code, by perturbation theory on a 3×3×3 mesh, with the cells as VASP had relaxed them. The ions' part of κ is VASP's, with Born charges from a finite field at one k-point. The spectrum is VASP's, of independent electrons on a 3×3×3 mesh, with the empty bands raised by HSE06's shift. Tauc's line is fitted where α is 30,000 to 200,000 per cm, and no gap is given where it ends well below the cells' lowest transitions. The index is at 633 nm, from our DFT code's ε∞, with that spectrum's dispersion.", "check_against_measurements": {"summary": "Against measurements on dense films and bulk glasses of oxides and oxynitrides, this method's mean error, and its root-mean-square error in a change, were: density 1% low and 5% (45 cases); Young's modulus 18% low and 21% (29 cases); index 1% high and 3% (34 cases); dielectric constant κ 3% low and 37% (76 cases); Tauc gap 13% low and 23% (31 cases, and 1 with no value). Over amorphous materials of all sorts, they were 1% high and 2% for 50 bond lengths, and 1% high and 13% for 53 coordination numbers. No formation energy or thermal conductivity was compared. Those cases had ε∞ from VASP's finite field at one k-point, so the index and κ with our DFT code's ε∞ haven't been compared with measurements.", "properties": {"density": {"bar": "met", "least_change_taken_as_resolved": "12%"}, "Young's modulus": {"bar": "missed, with an error in a change of 21% (23% among films), against a bar of 11% and 64% for predicting no change", "least_change_taken_as_resolved": "26%"}, "refractive index": {"bar": "missed, with an error in a change of 4.1% among films, against a bar of 3.5% and 19% for predicting no change", "least_change_taken_as_resolved": "7%"}, "dielectric constant κ": {"bar": "missed, with an error in a change of 37% (45% among films), against a bar of 15% and 90% for predicting no change", "least_change_taken_as_resolved": "57%"}, "mean bond length": {"bar": "missed, with an error in a change of 2.7% among films, against a bar of 2% and 22% for predicting no change", "least_change_taken_as_resolved": "4%"}, "mean coordination number": {"bar": "missed, with an error in a change of 13% (15% among films), against a bar of 10% and 69% for predicting no change", "least_change_taken_as_resolved": "17%"}}}, "atoms_in_the_cell": {"Ge": 9, "In": 12, "O": 62, "Sn": 10, "Zn": 6}, "density_g_per_cm3": 6.008, "youngs_modulus_gpa": 106.562, "mean_coordination": 5.27, "mean_bond_length_angstrom": 2.039, "formation_energy_ev_per_atom": -1.727, "static_dielectric_constant": 12.764, "refractive_index": 2.066, "bulk_modulus_gpa": 94.071, "shear_modulus_gpa": 40.635, "electronic_dielectric_constant": 4.055, "hse06_gap_between_levels_at_gamma_ev": 2.16, "failures": [], "structure_from_the_learned_potential": {"cubic_cell_side_angstrom": 10.842, "positions_angstrom": {"Ge": [[7.558, 2.745, 0.438], [6.269, 8.699, 1.793], [10.27, 1.523, 10.174], [10.83, 6.743, 5.647], [8.797, 8.355, 9.493], [3.356, 10.719, 8.837], [1.462, 7.095, 9.73], [3.825, 2.389, 6.945], [1.56, 10.761, 0.583]], "In": [[8.842, 3.649, 8.286], [7.047, 5.794, 10.391], [5.049, 0.571, 0.978], [4.92, 8.046, 9.92], [0.255, 9.457, 7.803], [1.595, 4.143, 8.737], [8.794, 6.824, 3.187], [5.5, 7.239, 4.811], [0.741, 8.927, 3.38], [4.353, 4.48, 0.647], [1.524, 5.384, 2.923], [3.296, 7.851, 1.803]], "O": [[6.994, 8.341, 9.009], [8.755, 3.957, 10.385], [10.062, 10.364, 3.102], [5.212, 0.136, 6.14], [5.539, 2.836, 7.277], [1.63, 9.308, 1.499], [7.847, 0.58, 4.68], [6.73, 10.432, 1.706], [10.799, 3.747, 7.404], [2.913, 3.698, 10.261], [4.388, 6.057, 6.178], [6.66, 1.433, 10.537], [10.05, 7.866, 4.548], [10.562, 2.148, 4.356], [0.481, 2.855, 10.012], [0.722, 5.266, 4.949], [4.327, 2.438, 1.4], [5.102, 8.205, 3.066], [3.288, 3.995, 7.408], [8.75, 9.829, 10.434], [2.934, 1.353, 8.011], [0.431, 0.058, 10.05], [7.209, 5.265, 8.043], [8.113, 5.429, 1.678], [9.278, 1.541, 0.812], [4.664, 9.296, 0.85], [1.094, 7.9, 6.364], [9.232, 8.409, 7.774], [4.964, 5.778, 9.54], [3.859, 8.689, 5.41], [2.404, 3.353, 3.271], [7.978, 8.428, 2.265], [3.426, 1.912, 5.315], [2.997, 5.803, 1.504], [0.191, 3.991, 1.729], [6.045, 7.248, 0.675], [8.894, 6.727, 10.211], [4.73, 8.022, 7.867], [2.863, 7.799, 10.463], [7.349, 0.219, 7.497], [9.511, 5.857, 6.405], [1.293, 1.299, 1.602], [6.885, 8.202, 6.048], [2.408, 9.498, 7.988], [8.367, 2.968, 6.37], [0.217, 8.296, 9.564], [10.655, 0.121, 6.564], [9.08, 4.312, 3.855], [2.12, 7.41, 3.527], [2.144, 6.356, 8.234], [4.361, 0.643, 3.19], [7.66, 2.715, 2.203], [5.147, 4.56, 2.8], [3.066, 0.257, 10.544], [9.113, 1.62, 8.891], [0.656, 5.593, 10.193], [6.069, 2.879, 4.559], [1.782, 10.632, 4.315], [10.647, 6.657, 2.087], [6.294, 3.973, 0.077], [5.041, 10.327, 8.994], [7.14, 6.055, 4.324]], "Sn": [[5.159, 4.97, 7.732], [4.328, 2.738, 3.406], [6.834, 1.612, 6.025], [9.961, 5.386, 0.675], [7.076, 4.312, 3.309], [10.06, 3.86, 5.523], [3.052, 7.619, 6.908], [6.125, 9.477, 7.375], [3.713, 10.607, 4.824], [9.74, 0.317, 4.899]], "Zn": [[1.514, 1.613, 3.564], [8.0, 6.937, 6.99], [9.71, 2.744, 2.53], [7.704, 0.32, 9.389], [1.736, 3.022, 0.758], [8.672, 10.288, 1.648]]}}, "structure_relaxed_by_dft": {"cubic_cell_side_angstrom": 10.836, "positions_angstrom": {"Ge": [[7.555, 2.745, 0.435], [6.268, 8.704, 1.788], [10.264, 1.529, 10.164], [10.82, 6.73, 5.66], [8.815, 8.347, 9.488], [3.355, 10.716, 8.83], [1.458, 7.096, 9.731], [3.823, 2.385, 6.937], [1.555, 10.749, 0.581]], "In": [[8.849, 3.659, 8.285], [7.044, 5.799, 10.384], [5.052, 0.579, 0.963], [4.918, 8.043, 9.917], [0.253, 9.467, 7.804], [1.597, 4.141, 8.736], [8.786, 6.823, 3.19], [5.491, 7.239, 4.801], [0.735, 8.899, 3.373], [4.351, 4.484, 0.641], [1.526, 5.374, 2.927], [3.301, 7.842, 1.806]], "O": [[6.999, 8.327, 9.008], [8.752, 3.961, 10.385], [10.06, 10.35, 3.09], [5.203, 0.131, 6.136], [5.541, 2.821, 7.281], [1.624, 9.294, 1.499], [7.839, 0.587, 4.663], [6.733, 10.445, 1.71], [10.805, 3.727, 7.399], [2.918, 3.694, 10.248], [4.393, 6.056, 6.179], [6.65, 1.439, 10.513], [10.04, 7.858, 4.556], [10.548, 2.138, 4.348], [0.476, 2.87, 10.018], [0.714, 5.256, 4.945], [4.327, 2.444, 1.397], [5.097, 8.223, 3.069], [3.289, 3.997, 7.395], [8.758, 9.828, 10.429], [2.92, 1.356, 8.003], [0.439, 0.064, 10.022], [7.201, 5.254, 8.032], [8.11, 5.425, 1.682], [9.265, 1.539, 0.813], [4.665, 9.297, 0.843], [1.092, 7.895, 6.369], [9.234, 8.409, 7.758], [4.953, 5.779, 9.529], [3.856, 8.683, 5.409], [2.399, 3.346, 3.261], [7.977, 8.419, 2.256], [3.426, 1.91, 5.303], [2.995, 5.796, 1.508], [0.188, 3.993, 1.739], [6.027, 7.23, 0.69], [8.896, 6.717, 10.206], [4.718, 8.031, 7.868], [2.863, 7.803, 10.464], [7.363, 0.209, 7.478], [9.504, 5.841, 6.423], [1.276, 1.298, 1.596], [6.874, 8.196, 6.046], [2.403, 9.487, 7.99], [8.36, 2.965, 6.37], [0.205, 8.3, 9.57], [10.661, 0.129, 6.547], [9.074, 4.313, 3.861], [2.131, 7.393, 3.537], [2.143, 6.354, 8.235], [4.373, 0.639, 3.181], [7.646, 2.715, 2.207], [5.143, 4.565, 2.811], [3.067, 0.259, 10.541], [9.099, 1.632, 8.882], [0.647, 5.592, 10.188], [6.062, 2.875, 4.564], [1.787, 10.607, 4.294], [10.647, 6.669, 2.088], [6.288, 3.978, 0.077], [5.048, 10.336, 8.989], [7.132, 6.053, 4.335]], "Sn": [[5.158, 4.961, 7.73], [4.325, 2.737, 3.4], [6.832, 1.607, 6.024], [9.956, 5.385, 0.683], [7.071, 4.31, 3.319], [10.053, 3.845, 5.522], [3.048, 7.613, 6.903], [6.124, 9.471, 7.374], [3.714, 10.596, 4.808], [9.73, 0.306, 4.886]], "Zn": [[1.506, 1.602, 3.556], [7.985, 6.927, 6.989], [9.7, 2.742, 2.529], [7.698, 0.312, 9.378], [1.744, 3.029, 0.772], [8.672, 10.298, 1.637]]}}, "run_times": ["r²SCAN response to a field in our DFT code, 4 runs (97 to 104 atoms): 29 to 35 s each on one H100."]}